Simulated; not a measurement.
{"formula": "TlHgAuTe2", "space_group": "P2/c", "property": "electric field gradients and quadrupole couplings", "method": {"name": "r²SCAN+rVV10", "program": "dft", "known_error": "These runs use's own PAW data, which differ from the ground state's."}, "notes": ["The gradients are for atoms at rest. Vzz is the tensor's principal value of largest size. A coupling is the size of eQVzz/h, for the isotope's tabulated quadrupole moment Q (Stone, IAEA, INDC(NDS)-0833, 2021).", "Spin–orbit coupling is left out, which can move the gradients at and beside Tl, Hg, Au and Te. In our tests it moved some heavy elements' by next to nothing, and Bi's in Bi₂Se₃ by over half.", "We haven't compared a gradient at Tl and Hg with measurement, so the known error doesn't cover it."], "caution": "Some of these results are doubtful; see the notes after them.", "structure": {"cell": {"a": 5.148, "b": 7.565, "c": 8.183, "beta": 99.74}, "sites": [["Tl", "2e", 0, 0.4209, 0.25], ["Hg", "2f", 0.5, 0.0097, 0.25], ["Au", "2b", 0.5, 0.5, 0], ["Te", "4g", 0.2347, 0.2025, 0.9676]], "relaxed_in": "r²SCAN+rVV10", "starting_structure": "a calculated one from the Alexandria database"}, "values": {"sites": {"Tl": {"Vzz_1e21_V_per_m2": -11.5, "asymmetry": 0.49}, "Hg": {"Vzz_1e21_V_per_m2": -15.2, "asymmetry": 0.83, "isotope": "201Hg", "quadrupole_coupling_size_MHz": 143, "highest_NQR_line_MHz": 79.0}, "Au": {"Vzz_1e21_V_per_m2": -45.3, "asymmetry": 0.15, "Vzz_axis": "towards a neighbouring Te", "isotope": "197Au", "quadrupole_coupling_size_MHz": 599, "highest_NQR_line_MHz": 301}, "Te": {"Vzz_1e21_V_per_m2": -20.9, "asymmetry": 0.32}}}, "ground_state": {"method": "r²SCAN+rVV10", "program": "dft", "energy_above_hull_meV_per_atom": 55, "magnetic_order": "none"}, "notes_on_the_results": {"notes": ["By Löwdin's projections in the DFT code, Au's d orbitals hold 9.70 electrons, and dxy + dx²−y² − (dxz + dyz)/2 − dz² is +0.16, with z along the axis of Vzz. These counts move charge from anions to cations, so they compare only between sites with like neighbours, and to about 0.03 electron. A positive imbalance makes Vzz more positive, but uneven p orbitals, which aren't counted, often outweigh it.", "The gradient at Au is less sure than the known error says. Those of linear gold(I) were 11 to 38% too small, and those of square-planar gold(III) up to 1.9 mm/s off, most of all where the measured one is near zero.", "At Tl, Hg and Te, a coarser mesh of k-points may change the gradient by up to a quarter, or by 0.04 × 10²¹ V/m² where it is small.", "Where the asymmetry is near 1, Vzz's sign and axis say little.", "The remaining notes are on the crystal's structure and ground state.", "The ground state's bands, in r²SCAN+rVV10, touch or overlap only slightly, and that functional can close a real gap."]}, "run_times": {"this_property": ["r²SCAN+rVV10 single point with electric field gradients (10 atoms, 1,260 k-points): 90 s on 16 vCPUs (Intel Xeon).", "r²SCAN+rVV10 single point with electric field gradients on a coarser k-mesh as a check (10 atoms, 616 k-points): 34 s on 16 vCPUs (Intel Xeon).", "r²SCAN+rVV10 single point (10 atoms, 300 k-points): 27 s on 16 vCPUs (Intel Xeon).", "Together these used 40 vCPU-minutes."]}}